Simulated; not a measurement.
{"formula": "Ag3Zn4Al2", "space_group": "C2/m", "property": "orbital make-up of the electronic states", "method": {"name": "r²SCAN, with Löwdin's projections of the states", "program": "our DFT code", "known_error": "In our tests on 61 crystals, our DFT code and VASP agreed within 0.05 eV on a centre and 1 point on a share nine times in ten, but another choice of orbitals often changes a share by 10 to 60% of itself, and typically moves a centre by 0.1 eV, or by 0.3 for an early metal's d and 0.7 for a metal's p."}, "notes": ["Our DFT code projects the states on free atoms' orbitals, made orthogonal by Löwdin's method, and our own script averages over energy, so counts and shares are approximate.", "A shell's centre is the mean energy of the middle 80% of its filled states, over all its element's atoms, and its marks are the means around their 10% and 90% points. Its count includes its share of the bonds, so a formally empty shell has one too.", "In our tests against measurement (in arXiv:1505.05245 and arXiv:2007.11150), r²SCAN put the d states of Zn and Cd 1.6 to 3.2 eV too high.", "Energies are from the Fermi level, and states are counted down to −12 eV, or −17 for Zn 3d and Al 3p. A shell may have gaps between its marks, so its centre is a mean and needn't be a level. Weight in a distant band can pull a mark far out, and the centre too.", "Densities of states are of both spins, and are converged to about 5%, except beside narrow peaks and in dips. Those at the Fermi level are averaged over about 0.1 eV, so beside a steep edge they take in its tail."], "caution": "Some of these results are doubtful; see the notes after them.", "structure": {"cell": {"a": 12.188, "b": 3.836, "c": 6.463, "beta": 112.3}, "sites": [["Ag", "2a", 0, 0, 0], ["Ag", "4i", 0.1179, 0, 0.6722], ["Zn", "4i", 0.2211, 0, 0.3392], ["Zn", "4i", 0.4422, 0, 0.6608], ["Al", "4i", 0.3365, 0, 0.9966]], "relaxed_in": "r²SCAN", "starting_structure": "a calculated one from the Alexandria database"}, "values": {"filled_shells": {"Ag 4d": {"electrons_per_atom": 9.8, "centre_eV": -5.86, "lower_mark_eV": -7.2, "upper_mark_eV": -4.7}, "Zn 3d": {"electrons_per_atom": 10.0, "centre_eV": -8.02, "lower_mark_eV": -8.5, "upper_mark_eV": -7.3}, "Al 3p": {"electrons_per_atom": 2.9, "centre_eV": -4.06, "lower_mark_eV": -8.3, "upper_mark_eV": -0.7}}, "states_at_the_fermi_level_per_eV_per_atom": 0.28, "mean_states_per_eV_per_atom_in_ranges_from_the_fermi_level": {"−1.5 to 0 eV": 0.26, "−0.3 to 0 eV": 0.28, "0 to 0.3 eV": 0.28, "0 to 1.5 eV": 0.29}, "shares_at_the_fermi_level_percent": {"Al 3p": 28, "Ag 4d": 7, "Zn 3d": 1, "the rest": 63}, "states_at_the_fermi_level_per_eV_per_atom_of_its_element": {"Ag 4d": 0.06, "Zn 3d": 0.008, "Al 3p": 0.35}}, "ground_state": {"method": "r²SCAN", "program": "our DFT code", "energy_above_hull_meV_per_atom": 53, "magnetic_order": "none"}, "notes_on_the_results": {"notes": ["Within 1.5 eV of the Fermi level the density of states, per eV and atom and averaged over about 0.1 eV, is highest (0.31) at +0.65 eV. Within 1.5 eV of the Fermi level it is lowest (0.24) at −0.90 eV.", "The rest of the states lies in shells that aren't named, such as most elements' outer s, or in no orbital, as between the atoms. At the Fermi level it is so large that the named shells are a poor description. Most metals' empty p shells aren't projected on, so their neighbours' counts and shares take in part of that weight."]}, "run_times": {"this_property": ["Our DFT code, r²SCAN single point with density of states (9 atoms, 600 k-points, 3,564-point k-mesh for the density of states): 48 s on 16 vCPUs (AMD EPYC)."]}}